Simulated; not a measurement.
{"formula": "CuAu5Ga2", "space_group": "Pbam", "property": "orbital make-up of the electronic states", "method": {"name": "r²SCAN, with Löwdin's projections of the states", "program": "our DFT code", "known_error": "In our tests on 61 crystals, our DFT code and VASP agreed within 0.05 eV on a centre and 1 point on a share nine times in ten, but another choice of orbitals often changes a share by 10 to 60% of itself, and typically moves a centre by 0.1 eV, or by 0.3 for an early metal's d and 0.7 for a metal's p."}, "notes": ["Our DFT code projects the states on free atoms' orbitals, made orthogonal by Löwdin's method, and our own script averages over energy, so counts and shares are approximate.", "A shell's centre is the mean energy of the middle 80% of its filled states, over all its element's atoms, and its marks are the means around their 10% and 90% points. Its count includes its share of the bonds, so a formally empty shell has one too.", "Energies are from the Fermi level, and states are counted down to −12 eV, or −17 for Ga 4s and Ga 4p. A shell may have gaps between its marks, so its centre is a mean and needn't be a level. Weight in a distant band can pull a mark far out, and the centre too.", "Densities of states are of both spins, and are converged to about 5%, except beside narrow peaks and in dips. Those at the Fermi level are averaged over about 0.1 eV, so beside a steep edge they take in its tail.", "The rest of the states lies in shells that aren't named, such as most elements' outer s, or in no orbital, as between the atoms. Most metals' empty p shells aren't projected on, so their neighbours' counts and shares take in part of that weight.", "These states are calculated without spin–orbit coupling, which would split Au 5d."], "structure": {"cell": {"a": 5.631, "b": 10.333, "c": 4.647}, "sites": [["Cu", "2a", 0, 0, 0], ["Au", "2c", 0, 0.5, 0], ["Au", "4g", 0.2053, 0.2481, 0], ["Au", "4h", 0.197, 0.0897, 0.5], ["Ga", "4h", 0.1764, 0.352, 0.5]], "relaxed_in": "r²SCAN", "starting_structure": "a calculated one from the Alexandria database"}, "values": {"filled_shells": {"Cu 3d": {"electrons_per_atom": 9.8, "centre_eV": -2.34, "lower_mark_eV": -3.9, "upper_mark_eV": -1.7}, "Au 5d": {"electrons_per_atom": 9.7, "centre_eV": -4.87, "lower_mark_eV": -6.5, "upper_mark_eV": -3.0}, "Ga 4s": {"electrons_per_atom": 1.4, "centre_eV": -6.57, "lower_mark_eV": -9.6, "upper_mark_eV": -1.2}, "Ga 4p": {"electrons_per_atom": 2.4, "centre_eV": -4.15, "lower_mark_eV": -7.7, "upper_mark_eV": -0.6}}, "states_at_the_fermi_level_per_eV_per_atom": 0.26, "mean_states_per_eV_per_atom_in_ranges_from_the_fermi_level": {"−1.5 to 0 eV": 0.34, "−0.3 to 0 eV": 0.29, "0 to 0.3 eV": 0.25, "0 to 1.5 eV": 0.27}, "shares_at_the_fermi_level_percent": {"Ga 4p": 33, "Au 5d": 19, "Ga 4s": 9, "Cu 3d": 5, "the rest": 34}, "states_at_the_fermi_level_per_eV_per_atom_of_its_element": {"Cu 3d": 0.094, "Au 5d": 0.079, "Ga 4s": 0.094, "Ga 4p": 0.34}}, "ground_state": {"method": "r²SCAN", "program": "our DFT code", "energy_above_hull_meV_per_atom": 61, "magnetic_order": "none"}, "notes_on_the_results": {"notes": ["Within 1.5 eV of the Fermi level the density of states, per eV and atom and averaged over about 0.1 eV, is highest (0.42) at the lower end of that range. Within 1.5 eV of the Fermi level it is lowest (0.24) at +0.80 eV."]}, "run_times": {"this_property": ["Our DFT code, r²SCAN single point with density of states (16 atoms, 224 k-points, 1,176-point k-mesh for the density of states): 1.8 min on 16 vCPUs (Intel Xeon)."]}}